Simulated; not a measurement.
{"formula": "Ba2LaCu3O6", "space_group": "P4/mmm", "property": "magnetic ordering temperature, exchange couplings and magnons", "method": {"name": "r²SCAN linear response, with a classical Monte Carlo", "program": "The DFT code and UppASD 6.0.2"}, "notes": ["The spins are turned slightly, with all the electrons free to relax, and the energy is mapped on E = −Σ J e·e over pairs of unit vectors, so a positive J favours parallel spins.", "The response leaves out the U with which the crystal was relaxed.", "The Curie–Weiss temperature is much rougher than an ordering temperature, and can have the wrong sign where couplings compete.", "A coupling's neighbours are the number of such pairs that an atom of its first site has, on average.", "With the same couplings, quantum spins S would have mean-field and Curie–Weiss temperatures (S + 1)/S times as large as these classical ones.", "An element's sites are numbered as they come in the structure.", "The remaining notes are on the crystal's structure and ground state.", "In our tests on ten oxides and oxychlorides of divalent Cu, the gap in r²SCAN with a U missed measured ones by 0.4 eV on average, and was from 1.0 too narrow to 0.4 too wide.", "r²SCAN+U can choose the wrong magnetic order, or give one to a crystal that really has none."], "caution": "Some of these results are doubtful; see the notes after them.", "values": {"neel_temperature_K": 193, "mean_field_temperature_K": 350, "curie_weiss_temperature_K": -320, "model_keeps_the_order": true, "magnon_bandwidth_meV": 390, "fastest_magnon_speed_km_per_s": 120, "slowest_magnon_speed_km_per_s": 9.9, "mean_spins_with_what_they_induce_μB": {"Cu2": 0.65}, "chief_couplings": [{"pair": "Cu2–Cu2", "distance_Å": 3.62, "neighbours": 1, "spins": "opposed", "J_meV": -1.4}, {"pair": "Cu2–Cu2", "distance_Å": 3.92, "neighbours": 4, "spins": "opposed", "J_meV": -19.1}, {"pair": "Cu2–Cu2", "distance_Å": 5.33, "neighbours": 4, "spins": "parallel", "J_meV": 0.38}, {"pair": "Cu2–Cu2", "distance_Å": 5.54, "neighbours": 4, "spins": "parallel", "J_meV": 4.9}, {"pair": "Cu2–Cu2", "distance_Å": 7.83, "neighbours": 4, "spins": "parallel", "J_meV": -5.2}, {"pair": "Cu2–Cu2", "distance_Å": 8.33, "neighbours": 1, "spins": "opposed", "J_meV": -0.02}, {"pair": "Cu2–Cu2", "distance_Å": 8.76, "neighbours": 8, "spins": "opposed", "J_meV": -1.2}, {"pair": "Cu2–Cu2", "distance_Å": 11.08, "neighbours": 4, "spins": "parallel", "J_meV": 1.9}]}, "structure": {"cell": {"a": 3.917, "c": 11.947}, "sites": [["Ba", "2g", 0, 0, 0.3097], ["La", "1a", 0, 0, 0], ["Cu", "1d", 0.5, 0.5, 0.5], ["Cu", "2h", 0.5, 0.5, 0.1515], ["O", "2h", 0.5, 0.5, 0.3485], ["O", "4i", 0, 0.5, 0.1325]], "relaxed_in": "r²SCAN+U (U = 3 eV on Cu)", "starting_structure": "a calculated one from the Materials Project"}, "ground_state": {"method": "r²SCAN+U", "program": "dft", "energy_above_hull_meV_per_atom": 0, "magnetic_order": "antiferromagnetic"}, "notes_on_the_results": {"notes": ["In this calculation it is an insulator, with a gap of 0.17 eV. That is judged on a k-mesh, between whose points so narrow a gap may close.", "All of one atom's couplings add up to: Cu2 +90.5 meV. In such a sum each counts as positive where it favours this order. The model fades them out between 7 and 14 Å, and each sum is of the faded ones, though the chief couplings are given whole. In the model, parallel spins lie 87 meV per spin above this order, with the structure held.", "In the model this order is stable against every small turn, so no spiral, canting or other order lies lower.", "In one direction its order has next to no stiffness, since its layers or chains are hardly coupled or since couplings cancel, and a lone layer or chain of such spins never quite orders. So the Monte Carlo's figure is only an estimate: the temperature at which the order spreads across the finite sample that was simulated, or across one of its layers. Whether and where the real crystal orders would depend on its anisotropy and on quantum fluctuations, which are left out.", "The magnons are from linear spin-wave theory without anisotropy. The highest magnons lie above this calculation's gap of about 0.17 eV, though the theory assumes that they lie far below the electrons' own excitations. So their bandwidth may be far too high.", "The response is on a k-mesh of 72 points, with a smearing of 0.05 eV. The DFT code warned that this smearing is too wide for a gap on that mesh, so the couplings may be far from those at 0 K.", "On Cu, r²SCAN's magnons are probably too high, as Sr₂CuO₂Cl₂'s are by nearly half."]}, "run_times": {"this_property": ["r²SCAN single point (24 atoms, 75 k-points, spin-polarised, light settings): 60 s on 4 vCPUs (AMD EPYC).", "r²SCAN single point with exchange couplings (24 atoms, 72 k-points, spin-polarised): 5.5 min on 16 vCPUs (Intel Xeon).", "UppASD, classical Heisenberg Monte Carlo temperature scan with the model's ground state and spin waves (4 spins and 232 couplings per cell, supercells of some thousands of spins): 16 min on 2 vCPUs (AMD EPYC).", "Together these used 2.1 vCPU-hours."]}}